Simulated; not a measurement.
{"formula": "Li2Mg3H8", "space_group": "Cmce", "property": "relaxed structure and formation energy", "method": {"name": "r²SCAN", "program": "dft", "known_error": "On compounds other than oxides and halides in our tests, it missed measured formation enthalpies by 0.06 eV per atom and volumes by 1.6% on average. Its competing phases and elements may have used any of our builds. Put on one zero, their energies agreed within 0.13 meV per atom in nine of ten, but about one magnetic run in fifty ended in another state."}, "notes": ["A learned potential took the relaxation's first steps, and DFT finished it. No distortion of lower symmetry was looked for, except any that an order of spins or orbitals brings, so the crystal may be unstable against one.", "The hull is built from a list of measured and predicted phases of these elements, in the same method. Most of those were relaxed by a learned potential and then loosely by DFT, which in a few left the potential's cell as it was.", "The formation energy leaves out zero-point energy, which matters with so much hydrogen.", "A label such as Mg1 counts that element's sites, in the structure's order.", "The formation energy is relative to bcc Li, hcp Mg and H₂ molecules.", "Our list of phases has no other structure of this formula, so none was compared.", "The gap in r²SCAN is typically 20 to 30% too narrow, by our tests."], "structure": {"cell": {"a": 5.934, "b": 11.318, "c": 8.172}, "sites": [["Li", "8f", 0, 0.1192, 0.391], ["Mg", "4a", 0, 0, 0], ["Mg", "8e", 0.25, 0.3546, 0.25], ["H", "8f", 0, 0.0176, 0.7601], ["H", "8f", 0, 0.2506, 0.2549], ["H", "16g", 0.2407, 0.1158, 0.9812]], "relaxed_in": "r²SCAN", "before_relaxation": {"source": "a calculated one from the Alexandria database", "space_group": "Cmce", "cell": {"a": 5.935, "b": 11.23, "c": 8.113}, "sites": [["Li", "8f", 0, 0.117, 0.3905], ["Mg", "4a", 0, 0, 0], ["Mg", "8e", 0.25, 0.3524, 0.25], ["H", "8f", 0, 0.0181, 0.7581], ["H", "8f", 0, 0.2475, 0.2531], ["H", "16g", 0.24, 0.1175, 0.9831]]}}, "values": {"formation_energy_eV_per_atom": -0.291, "energy_above_hull_meV_per_atom": 36, "cohesive_energy_eV_per_atom": 2.37, "band_gap_eV": 3.72, "gap_is_direct": true, "least_direct_gap_eV": 3.72, "density_g_per_cm3": 1.15, "volume_Å3_per_atom": 10.55, "magnetic_order": "none", "dimensions_of_bonding": 3, "is_polar": false, "nearest_neighbours_Å": {"Li–H": 1.86, "Mg–H": 1.89}, "neighbours": {"Li": "4 H (3 at 1.86 and 1 at 1.98 Å) [LiH₄ tetrahedron, angles 105 to 112°]", "Mg1": "6 H (4 at 1.94 and 2 at 1.97 Å) [MgH₆ octahedron, angles 82 to 98°]", "Mg2": "6 H (2 at 1.89, 2 at 1.92 and 2 at 2.07 Å) [MgH₆ octahedron, angles 80 to 103°]", "H1": "3 Mg (1 at 1.97 and 2 at 2.07 Å) and 1 Li at 1.98 Å", "H2": "1 Li at 1.86 Å and 2 Mg at 1.89 Å", "H3": "1 Li at 1.86 Å and 2 Mg at 1.92 and 1.94 Å"}, "shortest_distances_of_other_pairs_Å": {"Mg–Mg": 2.97, "Li–Li": 3.23, "Li–Mg": 3.26}, "lowest_mixture_of_other_formulas": [{"formula": "MgH2", "space_group": "P4_2/mnm", "share_of_atoms": 0.692, "formation_energy_eV_per_atom": -0.265, "structure_is_from": "the Materials Project"}, {"formula": "LiH", "space_group": "Fm-3m", "share_of_atoms": 0.308, "formation_energy_eV_per_atom": -0.468, "structure_is_from": "the Materials Project"}], "energy_above_that_mixture_meV_per_atom": 36}, "notes_on_the_results": {"notes": ["Through its 4 H, Li shares corners with 9 Mg. Through its 6 H, each Mg shares edges with 4 Mg, and corners with 6 Li.", "No moments survive from a start with parallel spins.", "The band gap is direct, at the zone-boundary point k = (0, 1, 0). Here k is in the reciprocal axes of the conventional cell."]}, "run_times": {"relaxation_and_ground_state": ["The learned potential PET-MAD, first guess at the structure, which DFT may not use (26 atoms): 10 s on 4 vCPUs (AMD EPYC).", "r²SCAN single point (26 atoms, 45 k-points, spin-polarised): 14 s on 4 vCPUs (Intel Xeon).", "r²SCAN single point (26 atoms, 160 k-points): 7 s on 16 vCPUs (Intel Xeon).", "r²SCAN relaxation (26 atoms, 45 k-points, 6 steps): 8 s on 16 vCPUs (Intel Xeon).", "r²SCAN single point with band energies (26 atoms, 45 k-points, bands at 82 k-points): 4 s on 16 vCPUs (AMD EPYC).", "r²SCAN single point with band energies, 2 runs (26 atoms, 45 k-points): 10 s (bands at 10 k-points) and 11 s (bands at 17 k-points) on 4 vCPUs (Intel Xeon).", "Together these used 8.1 vCPU-minutes."]}}